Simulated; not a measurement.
{"formula": "La2AgInTe5", "space_group": "Cmc2_1", "property": "spin–orbit splittings at the band edges", "method": {"name": "r²SCAN with spin–orbit coupling", "program": "dft", "known_error": "In our tests on 11 semiconductors with no atom heavier than tellurium, r²SCAN's split-off energies were typically 5% under the measured ones (in Carrier and Wei, arXiv:cond-mat/0403409), while its gaps are usually too narrow, and its spin splittings have had only one test against measurement (Sakano et al., arXiv:1205.3005)."}, "notes": ["The bands, and so the gap, were made self-consistent with spin–orbit coupling, with no atom moved.", "Coordinates of k are in the reciprocal axes of the conventional cell.", "The remaining notes are on the crystal's structure and ground state.", "r²SCAN+rVV10 puts Cu's and Ag's filled d levels too high, so such a compound's gap is typically 0.6 to 1.1 eV too narrow, and can close."], "values": {"r²SCAN_gap_without_the_coupling_eV": 0.79, "r²SCAN_gap_with_the_coupling_eV": 0.74, "valence_top_at": "Γ", "conduction_bottom_at": "near k = (0.01, 0.04, 0.13)", "valence_spin_splitting_meV": 0, "valence_spin_splitting_coefficient_α_eV_Å": 0.14, "conduction_spin_splitting_meV": 25}, "structure": {"cell": {"a": 4.433, "b": 19.508, "c": 12.926}, "sites": [["Ag", "4a", 0, 0.226, 0], ["La", "4a", 0, 0.1202, 0.279], ["La", "4a", 0, 0.1243, 0.658], ["In", "4a", 0, 0.4103, 0.4492], ["Te", "4a", 0, 0.0353, 0.0525], ["Te", "4a", 0, 0.298, 0.6387], ["Te", "4a", 0, 0.2988, 0.3139], ["Te", "4a", 0, 0.3657, 0.97], ["Te", "4a", 0, 0.49, 0.2591]], "relaxed_in": "r²SCAN+rVV10", "starting_structure": "a calculated one from the Alexandria database"}, "ground_state": {"method": "r²SCAN+rVV10", "program": "dft", "energy_above_hull_meV_per_atom": 49, "magnetic_order": "none"}, "notes_on_the_results": {"notes": ["Without the coupling, neither edge is a threefold level that lies clear of the other bands, so no split-off energy is given.", "Spins at the valence edge: the band's two branches lie within 1 meV of each other. Near Γ they part by 2αk, with a linear coefficient α of 0.14 eV Å along [1 0 0], 0.11 along [0 1 0], and next to nothing at right angles to both. The spins circle round the point at right angles to k, in Rashba's pattern. Their component along any one axis makes up at most 59% of their squared length, with each direction of k weighted by its splitting squared. Rashba's pattern makes up 99% of the spins' squared length, with the same weights.", "Spins at the conduction edge: the band's two branches lie 25 meV apart. The edge lies 0.065 Å⁻¹ from Γ, where time reversal makes them meet, and 15 meV lower than the band there. Near Γ they part by 2αk, with α of 0.71 eV Å along [1 0 0], 0.17 along [0 1 0], and next to nothing at right angles to both. But the edge lies in a direction in which they part far less, so it has been moved by something else, and no linear coefficient describes it."]}, "run_times": {"this_property": ["r²SCAN single point, 2 runs (18 atoms): 20 s (20 k-points) and 51 s (80 k-points) on 4 vCPUs (AMD EPYC).", "r²SCAN single point with band energies, 3 runs (18 atoms, 80 k-points): from 17 s (bands at 7 k-points) to 42 s (bands at 69 k-points) on 16 vCPUs (AMD EPYC), summing to 78 s.", "r²SCAN+SOC single point with band energies (18 atoms, 48 k-points, with a search for the band edges over many further k-points): 3.0 min on 16 vCPUs (AMD EPYC).", "Together these used 73 vCPU-minutes."]}}